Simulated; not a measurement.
{"material": "amorphous Si₇₇C₁₆H₇ at 2.175 g/cm³", "family": "covalent amorphous films", "design": {"base": "Si", "second": "C", "second_percent": 16, "third": "H", "third_percent": 7, "fourth": null, "fourth_percent": 0, "packing": 92}, "nominal_atomic_percent": {"C": 16.0, "H": 7.0, "Si": 77.0}, "method": "One cell of this glass, which learned potentials quenched from the melt and DFT then relaxed. One cell's values scatter about the glass's. Springs hindered gas molecules from forming while it was hot, and where there is Si they also hinder any O from bonding to C or H. The density is an input. So fast a quench leaves far more dangling bonds than a real film has, and the composition may really crystallise or unmix. VASP then calculated the cells in r²SCAN+rVV10 at one k-point, without spin. A cell counts as relaxed if no force is over 0.15 eV/Å. A learned potential proposes how the ions follow a strain or a field, and directions in which it slides are pinned. That can leave one cell's modulus a fifth too high. The moduli are Voigt's averages, an upper bound. Neighbours are counted within 0.4 Å of the sum of their covalent radii but not across four-membered rings, and their means are over the atoms other than hydrogen. The mean bond length averages each kind of bond's median, and leaves out bonds to hydrogen. The formation energy is from the elements' crystals and molecules, whose runs had their own cutoff and k-meshes, with no correction. The electrons' responses are plain r²SCAN's. The spectrum is of independent electrons on a finer mesh, with the empty bands raised by HSE06's shift. The index is at 633 nm, from ε∞ in a finite field, with that spectrum's dispersion. A defect's absorption can pull a cell's index below √ε∞.", "check_against_measurements": {"summary": "Against measurements on deposited films, at their measured densities, this method's mean error, and its root-mean-square error in a change, were: Young's modulus 15% high and 31% (9 cases, and 4 with no value); index 31% high and 76% (10 cases, and 7 with no value); dielectric constant κ 4% low and 23% (13 cases, and 1 with no value). Over amorphous materials of all sorts, they were 1% high and 2% for 50 bond lengths, and 1% high and 13% for 53 coordination numbers. The index did no better than predicting no change. No formation energy or thermal conductivity was compared.", "properties": {"Young's modulus": {"bar": "missed, with an error in a change of 31%, against a bar of 22% and 143% for predicting no change", "least_change_taken_as_resolved": "37%"}, "dielectric constant κ": {"bar": "missed, with an error in a change of 23%, against a bar of 15% and 40% for predicting no change", "least_change_taken_as_resolved": "27%"}, "mean bond length": {"bar": "missed, with an error in a change of 2.7% among films, against a bar of 2% and 22% for predicting no change", "least_change_taken_as_resolved": "4%"}, "mean coordination number": {"bar": "missed, with an error in a change of 13% (15% among films), against a bar of 10% and 69% for predicting no change", "least_change_taken_as_resolved": "17%"}}, "failed": {"refractive index": "an error in a change of 76%, against a bar of 3.5% and 18% for predicting no change"}}, "atoms_in_the_cell": {"C": 17, "H": 8, "Si": 83}, "density_g_per_cm3": 2.175, "youngs_modulus_gpa": 111.206, "mean_coordination": 3.9, "mean_bond_length_angstrom": 2.233, "formation_energy_ev_per_atom": 0.274, "pressure_gpa": -4.697, "bulk_modulus_gpa": 59.062, "shear_modulus_gpa": 46.875, "failures": [], "structure_from_the_learned_potential": {"cubic_cell_side_angstrom": 12.476, "positions_angstrom": {"C": [[0.796, 9.672, 10.421], [7.8, 5.893, 10.302], [7.884, 8.857, 9.991], [10.208, 1.125, 9.963], [11.187, 9.019, 0.138], [0.796, 5.458, 9.812], [8.759, 1.011, 0.242], [8.96, 8.585, 2.911], [10.299, 4.341, 9.837], [8.883, 4.225, 0.274], [7.476, 2.778, 10.576], [10.307, 10.487, 9.97], [7.614, 12.187, 10.111], [10.753, 7.414, 10.072], [8.609, 10.41, 0.108], [8.809, 7.331, 0.109], [0.204, 2.311, 8.65]], "H": [[5.26, 10.766, 4.362], [10.615, 7.154, 4.599], [11.288, 4.753, 5.375], [4.935, 1.948, 5.98], [7.057, 5.411, 5.677], [3.5, 1.597, 3.261], [4.088, 3.545, 5.195], [9.266, 3.422, 5.479]], "Si": [[8.29, 6.754, 2.821], [6.665, 11.918, 6.47], [0.664, 8.081, 3.022], [0.757, 11.693, 10.62], [1.522, 9.266, 8.686], [4.274, 5.317, 10.631], [6.951, 0.679, 0.779], [9.768, 5.089, 8.114], [6.784, 5.489, 4.206], [10.915, 7.179, 8.164], [1.074, 5.95, 2.036], [6.509, 1.064, 3.085], [0.301, 10.881, 7.453], [0.218, 8.486, 0.828], [11.912, 2.809, 12.252], [9.615, 5.809, 0.995], [7.745, 10.015, 3.349], [8.905, 7.389, 10.703], [9.739, 2.579, 0.776], [11.763, 9.914, 3.769], [7.037, 10.668, 1.149], [0.817, 11.005, 5.174], [7.024, 6.991, 0.823], [4.451, 1.287, 9.784], [11.395, 9.123, 10.753], [3.16, 4.716, 5.135], [11.629, 1.991, 7.069], [7.569, 8.393, 8.145], [2.218, 6.517, 10.509], [7.54, 0.561, 8.31], [6.236, 2.736, 12.051], [1.484, 3.707, 9.155], [9.809, 11.891, 0.394], [8.536, 10.496, 10.605], [4.597, 0.491, 5.936], [12.425, 0.812, 5.128], [8.628, 4.289, 10.84], [2.863, 11.291, 2.14], [7.136, 4.313, 0.969], [4.093, 4.21, 2.161], [4.258, 0.332, 3.526], [11.259, 11.708, 2.281], [2.374, 9.58, 3.662], [6.315, 2.565, 9.055], [4.694, 10.334, 10.651], [9.909, 0.652, 8.125], [1.789, 8.607, 11.652], [3.794, 10.279, 8.45], [4.403, 8.352, 3.375], [2.666, 2.395, 10.952], [7.434, 5.954, 8.446], [10.063, 8.54, 4.493], [10.487, 10.774, 8.085], [11.894, 5.235, 0.475], [0.973, 0.254, 1.867], [10.299, 0.531, 4.044], [5.928, 12.285, 10.958], [10.956, 12.055, 10.792], [8.546, 1.205, 10.837], [1.931, 4.055, 3.212], [6.208, 6.381, 11.194], [9.622, 8.855, 6.936], [6.297, 3.488, 3.008], [10.462, 3.868, 6.243], [2.899, 5.009, 7.51], [11.542, 5.704, 10.579], [3.389, 0.123, 7.985], [3.551, 9.838, 0.162], [5.891, 9.449, 4.728], [5.412, 8.866, 1.233], [4.54, 6.047, 3.679], [6.131, 8.55, 10.494], [1.108, 1.045, 12.159], [0.468, 2.152, 3.219], [5.232, 4.739, 8.488], [5.868, 9.746, 7.102], [10.615, 2.566, 2.964], [8.052, 12.162, 4.432], [4.104, 3.666, 12.26], [1.187, 6.727, 8.283], [9.501, 8.893, 0.872], [11.276, 2.668, 9.987], [1.087, 0.428, 8.602]]}}, "structure_relaxed_by_dft": {"cubic_cell_side_angstrom": 12.476, "positions_angstrom": {"C": [[0.785, 9.708, 10.418], [7.785, 5.89, 10.302], [7.875, 8.859, 9.961], [10.211, 1.117, 9.936], [11.172, 9.054, 0.127], [0.844, 5.534, 9.947], [8.765, 1.009, 0.236], [8.96, 8.594, 2.9], [10.285, 4.334, 9.819], [8.876, 4.229, 0.273], [7.468, 2.779, 10.568], [10.303, 10.491, 9.954], [7.61, 12.199, 10.087], [10.739, 7.401, 10.071], [8.595, 10.417, 0.097], [8.801, 7.341, 0.117], [0.214, 2.309, 8.647]], "H": [[5.267, 10.785, 4.397], [10.607, 7.134, 4.584], [11.047, 4.725, 5.306], [4.97, 1.976, 6.002], [7.109, 5.441, 5.705], [3.558, 1.648, 3.236], [3.961, 3.519, 5.156], [9.126, 3.244, 5.613]], "Si": [[8.274, 6.766, 2.819], [6.669, 11.929, 6.473], [0.773, 8.02, 2.922], [0.759, 11.713, 10.609], [1.518, 9.24, 8.699], [4.259, 5.328, 10.69], [6.963, 0.67, 0.786], [9.724, 5.069, 8.1], [6.812, 5.493, 4.239], [10.926, 7.139, 8.145], [1.308, 5.895, 1.532], [6.565, 1.052, 3.097], [0.316, 10.865, 7.418], [0.233, 8.692, 0.847], [11.877, 2.782, 12.212], [9.608, 5.809, 1.024], [7.753, 10.033, 3.35], [8.885, 7.389, 10.709], [9.747, 2.573, 0.779], [11.796, 9.853, 3.705], [7.024, 10.664, 1.167], [0.836, 10.973, 5.123], [6.997, 7.026, 0.83], [4.441, 1.312, 9.771], [11.377, 9.119, 10.741], [3.087, 4.736, 5.083], [11.64, 1.991, 7.045], [7.604, 8.378, 8.103], [2.103, 6.291, 11.261], [7.542, 0.588, 8.286], [6.261, 2.701, 12.056], [1.488, 3.729, 9.213], [9.817, 11.889, 0.388], [8.523, 10.497, 10.582], [4.612, 0.521, 5.941], [12.464, 0.827, 5.103], [8.624, 4.289, 10.846], [2.926, 11.33, 2.138], [7.13, 4.301, 0.964], [4.19, 4.17, 2.172], [4.301, 0.375, 3.528], [11.272, 11.694, 2.278], [2.398, 9.604, 3.618], [6.293, 2.579, 9.032], [4.734, 10.354, 10.695], [9.91, 0.651, 8.092], [1.794, 8.673, 11.668], [3.806, 10.28, 8.482], [4.406, 8.354, 3.455], [2.671, 2.408, 10.968], [7.41, 5.952, 8.433], [10.08, 8.53, 4.475], [10.492, 10.767, 8.061], [11.822, 5.163, 0.455], [1.003, 0.251, 1.883], [10.343, 0.567, 4.016], [5.924, 12.325, 10.961], [10.958, 12.055, 10.782], [8.559, 1.206, 10.825], [1.97, 4.062, 3.061], [6.196, 6.394, 11.191], [9.65, 8.845, 6.91], [6.366, 3.484, 3.031], [10.353, 3.8, 6.244], [2.788, 5.031, 7.489], [11.504, 5.691, 10.607], [3.388, 0.139, 7.983], [3.582, 9.84, 0.185], [5.921, 9.466, 4.754], [5.398, 8.863, 1.33], [4.563, 6.042, 3.713], [6.107, 8.525, 10.396], [1.118, 1.044, 12.171], [0.465, 2.176, 3.171], [5.177, 4.76, 8.488], [5.893, 9.752, 7.124], [10.601, 2.649, 2.973], [8.102, 12.152, 4.448], [4.166, 3.621, 12.272], [1.058, 6.732, 8.389], [9.491, 8.904, 0.862], [11.27, 2.665, 9.966], [1.084, 0.418, 8.578]]}}, "run_times": ["melt and quenches on learned NEPs in LAMMPS, and an anneal on PET-MAD-S 1.6, 6 runs (103 to 108 atoms): 4,720 to 5,143 s each on 4 vCPUs (AMD EPYC).", "r²SCAN+rVV10 relaxation in VASP, 6 runs (103 to 108 atoms): 698 to 1,457 s each on 16 vCPUs (AMD EPYC).", "r²SCAN response to a field in VASP, 4 runs (103 to 108 atoms): 2,082 to 3,050 s each on 16 vCPUs (AMD EPYC).", "r²SCAN+rVV10 force constants in VASP, 4 runs (103 to 108 atoms): 575 to 870 s each on 16 vCPUs (AMD EPYC).", "r²SCAN+rVV10 elastic constants in VASP, 6 runs (103 to 108 atoms): 576 to 2,123 s each on 16 vCPUs (AMD EPYC, Intel Xeon).", "HSE06 levels in VASP, 4 runs (103 to 108 atoms): 80 to 222 s each on 16 vCPUs (AMD EPYC, Intel Xeon).", "r²SCAN optical spectrum in VASP, 4 runs (103 to 108 atoms): 729 to 937 s each on 16 vCPUs (AMD EPYC)."]}